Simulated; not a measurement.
{"material": "amorphous Al₀.₈Si₀.₂O₁.₃₇N₀.₁₅ on GaN", "family": "amorphous insulators on GaN and silicon carbide", "design": {"channel": "GaN", "host": "Al", "guest": "Si", "share": 0.2, "nitrogen": 0.1}, "what": "one cell of amorphous Al₀.₈Si₀.₂O₁.₃₇N₀.₁₅", "formula": "Al40N8O68Si10", "method": "Quenched from the melt with the learned potential PET-MAD, which also gave the vibrations, and relaxed with its cell in r²SCAN (our DFT code). The gap with vibrations is from one snapshot, so its difference from the gap at rest is noisy. A gap is at Γ. It passes over one filled level for every 20 anions, and up to as many empty ones that are spread over fewer than ten atoms. Our DFT code is version 0.2.0, and VASP is version 6.6.1, in our patched build r10. PET-MAD gives forces in two ways, as the gradient of its energy and by a quicker direct prediction, which needn't agree with it. This cell was quenched with the gradient, and the glasses in the method's own check against measurements with the direct forces. The optical permittivity is from r²SCAN in VASP.", "check_against_measurements": {"summary": "Barriers for holes were compared with 18 photoemission values from three groups, mostly of simple oxides on GaN. A change of insulator within one group's values was 0.63 eV off, against 1.03 eV for predicting no change, but among the metal oxides alone it was hardly better than predicting no change. Barriers for electrons failed the same check (1.6 eV off, no better than no change), and oxynitrides, the interface's own dipole and the other properties are unchecked.", "properties": {"barrier for holes": {"bar": "missed, with an error in a change of 0.63 eV, where 0.5 was allowed and predicting no change gives 1.03", "least_change_taken_as_resolved": "0.65 eV"}}, "failed": {"barrier for electrons": "an error in a change of 1.63 eV, against a bar of 0.50 and 1.60 for predicting no change"}}, "known_limit": "Against 12 measured cases on GaN and SiC, ten of this method's conduction edges were within about 0.8 eV, as often high as low. MgO's was about 3 eV too low, and that of an oxide of Al and Ti 1.5 eV too high. So a change in the barrier for electrons between insulators was no better than predicting none.", "caveats": ["By our own rule, a cell is partly crystallised if its cations' strongest Bragg peak is over half a perfect crystal's. Glassy ones have 0.15 to 0.4 of it, and some lie between.", "The hybrid's gaps of these glasses can miss those of real films by about 2 eV either way. Silica's is 9.9 eV against a measured 8.9 (Afanas'ev and Stesmans, 2000), and MgO's barriers on GaN are 2.3 eV for holes and 0.1 for electrons, against a measured 1.2 and 2.8 (Supardan and colleagues, 2019)."], "quench_ps": 14.1, "partly_crystallised": false, "density_g_cm3": 2.844, "optical_permittivity_zz": 2.753, "gap_ev": {"r2scan": 4.302, "hse06": 5.276, "dielectric_dependent_pbe0": 7.115, "dielectric_dependent_pbe0_with_vibrations": 6.9}, "cations": {"Al": {"anions_around": 4.275, "median_bond_angstrom": 1.816}, "Si": {"anions_around": 4.1, "median_bond_angstrom": 1.633}}, "largest_force_left_ev_angstrom": 0.044, "structure_from_learned_potential": {"lattice_angstrom": [[11.417, 0.0, 0.0], [0.0, 11.417, 0.0], [0.0, 0.0, 11.417]], "sites_fractional": [["O", 0.1747, 0.8008, 0.523], ["Si", 0.9586, 0.3585, 0.884], ["O", 0.0772, 0.409, 0.4332], ["Al", 0.9946, 0.6535, 0.36], ["O", 0.2447, 0.706, 0.7227], ["O", 0.442, 0.4845, 0.429], ["O", 0.3466, 0.0528, 0.7561], ["O", 0.3333, 0.9297, 0.5567], ["Al", 0.5653, 0.4777, 0.1367], ["Al", 0.9776, 0.1968, 0.691], ["O", 0.8657, 0.439, 0.5792], ["O", 0.5018, 0.3286, 0.1413], ["N", 0.0915, 0.7234, 0.9366], ["O", 0.3965, 0.5001, 0.7206], ["Si", 0.6294, 0.7958, 0.3951], ["O", 0.6785, 0.4589, 0.2464], ["Al", 0.9496, 0.6393, 0.9509], ["N", 0.6434, 0.3049, 0.4682], ["Al", 0.1313, 0.1613, 0.4839], ["Al", 0.7047, 0.3223, 0.3238], ["Al", 0.942, 0.349, 0.4739], ["Al", 0.6877, 0.379, 0.9217], ["Si", 0.8713, 0.8949, 0.2928], ["Al", 0.2053, 0.6237, 0.9964], ["Al", 0.6411, 0.668, 0.6375], ["Al", 0.2409, 0.1645, 0.7196], ["O", 0.6547, 0.8067, 0.5383], ["Al", 0.1276, 0.8219, 0.2543], ["Si", 0.4546, 0.6224, 0.4214], ["Al", 0.6281, 0.187, 0.58], ["O", 0.1812, 0.2156, 0.352], ["O", 0.6042, 0.0255, 0.1241], ["O", 0.4793, 0.3136, 0.6356], ["N", 0.2567, 0.9002, 0.3204], ["Al", 0.7467, 0.1369, 0.8423], ["O", 0.8832, 0.3933, 0.1279], ["O", 0.3138, 0.3296, 0.0317], ["O", 0.8872, 0.9266, 0.5364], ["O", 0.8795, 0.6446, 0.1053], ["Al", 0.3212, 0.5963, 0.8036], ["Si", 0.1465, 0.3477, 0.3255], ["O", 0.5005, 0.8921, 0.9424], ["O", 0.7467, 0.8801, 0.7343], ["O", 0.1136, 0.0072, 0.4863], ["Al", 0.5327, 0.4067, 0.5209], ["Al", 0.4712, 0.2598, 0.9968], ["Al", 0.3941, 0.8353, 0.288], ["Al", 0.9343, 0.0235, 0.066], ["O", 0.7476, 0.2269, 0.1996], ["Al", 0.094, 0.7244, 0.773], ["O", 0.5104, 0.0862, 0.5826], ["O", 0.6033, 0.7052, 0.7874], ["O", 0.4794, 0.8821, 0.7076], ["O", 0.9554, 0.1531, 0.1449], ["O", 0.8612, 0.8976, 0.1429], ["O", 0.8672, 0.0309, 0.3299], ["O", 0.1354, 0.661, 0.2931], ["O", 0.4441, 0.8506, 0.1409], ["O", 0.4977, 0.3546, 0.8702], ["Al", 0.7432, 0.9286, 0.5904], ["O", 0.0856, 0.9081, 0.1349], ["Al", 0.8565, 0.7719, 0.7574], ["Al", 0.9986, 0.9916, 0.7864], ["Al", 0.2625, 0.5961, 0.2252], ["O", 0.7318, 0.0739, 0.5387], ["O", 0.2733, 0.9064, 0.9536], ["O", 0.9647, 0.4874, 0.9485], ["O", 0.9982, 0.3351, 0.7521], ["Al", 0.0097, 0.8272, 0.5299], ["O", 0.5212, 0.8766, 0.3601], ["O", 0.9897, 0.666, 0.5168], ["O", 0.6542, 0.7954, 0.0772], ["O", 0.0759, 0.3161, 0.9657], ["O", 0.5888, 0.6594, 0.3837], ["O", 0.6358, 0.2355, 0.9762], ["Al", 0.9198, 0.58, 0.6209], ["O", 0.7967, 0.667, 0.6541], ["N", 0.659, 0.5136, 0.013], ["O", 0.258, 0.4263, 0.2775], ["Al", 0.8149, 0.5243, 0.1902], ["Al", 0.6029, 0.8854, 0.8047], ["O", 0.8665, 0.3064, 0.3441], ["O", 0.2915, 0.2959, 0.7926], ["Al", 0.3587, 0.3885, 0.1639], ["O", 0.707, 0.2552, 0.7048], ["O", 0.6226, 0.5154, 0.5967], ["N", 0.9882, 0.8205, 0.3473], ["O", 0.3549, 0.67, 0.9318], ["Si", 0.9005, 0.2672, 0.205], ["Al", 0.3101, 0.7699, 0.5993], ["Al", 0.8023, 0.7736, 0.0616], ["O", 0.8816, 0.095, 0.7607], ["Al", 0.3608, 0.7929, 0.021], ["Al", 0.8771, 0.0743, 0.4755], ["Al", 0.7281, 0.4068, 0.657], ["Al", 0.3861, 0.006, 0.9044], ["O", 0.4267, 0.6891, 0.5456], ["O", 0.0556, 0.3358, 0.2151], ["N", 0.8188, 0.7206, 0.9055], ["Si", 0.5647, 0.9019, 0.0787], ["Al", 0.2199, 0.3617, 0.9188], ["O", 0.832, 0.2996, 0.9057], ["O", 0.6261, 0.0406, 0.8192], ["Al", 0.0387, 0.4234, 0.0882], ["O", 0.4083, 0.1249, 0.9847], ["N", 0.9725, 0.1966, 0.5308], ["O", 0.3675, 0.6802, 0.3234], ["O", 0.89, 0.5551, 0.3187], ["O", 0.0998, 0.1089, 0.749], ["Al", 0.6973, 0.1387, 0.0825], ["Si", 0.2215, 0.9232, 0.4569], ["O", 0.2567, 0.723, 0.1179], ["O", 0.4144, 0.5327, 0.1575], ["O", 0.2157, 0.5106, 0.8793], ["Al", 0.6898, 0.6108, 0.8846], ["O", 0.8026, 0.074, 0.9882], ["O", 0.2437, 0.1936, 0.5769], ["Al", 0.1229, 0.8735, 0.9944], ["Si", 0.4285, 0.998, 0.6459], ["Si", 0.4208, 0.3655, 0.7521], ["O", 0.9925, 0.6106, 0.752], ["N", 0.0035, 0.8454, 0.7142], ["O", 0.7249, 0.477, 0.7987], ["O", 0.1569, 0.5222, 0.1021], ["O", 0.0159, 0.9738, 0.9382], ["O", 0.749, 0.8249, 0.3272]]}, "structure_after_r2scan": {"lattice_angstrom": [[11.418, -0.272, 0.149], [-0.272, 11.212, -0.072], [0.149, -0.072, 11.684]], "sites_fractional": [["O", 0.1737, 0.7953, 0.5208], ["Si", 0.9561, 0.3593, 0.8808], ["O", 0.0747, 0.4161, 0.4277], ["Al", 0.9959, 0.6552, 0.3609], ["O", 0.2421, 0.7054, 0.7238], ["O", 0.4374, 0.4748, 0.432], ["O", 0.3471, 0.054, 0.7527], ["O", 0.3369, 0.9231, 0.5604], ["Al", 0.5645, 0.4793, 0.1347], ["Al", 0.9834, 0.1987, 0.6897], ["O", 0.8649, 0.4381, 0.579], ["O", 0.4921, 0.3285, 0.1384], ["N", 0.0885, 0.7238, 0.9378], ["O", 0.4084, 0.5082, 0.7359], ["Si", 0.6329, 0.7917, 0.3974], ["O", 0.6764, 0.4573, 0.2416], ["Al", 0.9439, 0.6399, 0.9562], ["N", 0.6356, 0.2995, 0.4625], ["Al", 0.1365, 0.1625, 0.4854], ["Al", 0.7008, 0.3223, 0.3235], ["Al", 0.9408, 0.3487, 0.4746], ["Al", 0.6777, 0.3806, 0.9166], ["Si", 0.8797, 0.8945, 0.2914], ["Al", 0.2007, 0.625, 0.9956], ["Al", 0.647, 0.6652, 0.6416], ["Al", 0.248, 0.167, 0.7142], ["O", 0.6566, 0.7999, 0.539], ["Al", 0.1358, 0.8239, 0.2532], ["Si", 0.4484, 0.6156, 0.4195], ["Al", 0.6355, 0.1834, 0.5727], ["O", 0.175, 0.2186, 0.3528], ["O", 0.6005, 0.0294, 0.1256], ["O", 0.476, 0.3168, 0.6395], ["N", 0.2667, 0.901, 0.3253], ["Al", 0.7522, 0.1377, 0.8439], ["O", 0.8828, 0.3927, 0.1321], ["O", 0.3099, 0.3305, 0.0247], ["O", 0.8921, 0.9265, 0.5385], ["O", 0.873, 0.6466, 0.1051], ["Al", 0.3183, 0.6007, 0.8052], ["Si", 0.1417, 0.3502, 0.3228], ["O", 0.4996, 0.8888, 0.9464], ["O", 0.747, 0.8811, 0.7333], ["O", 0.1218, 0.0033, 0.492], ["Al", 0.5299, 0.4018, 0.5198], ["Al", 0.4684, 0.26, 0.9965], ["Al", 0.4022, 0.8346, 0.2915], ["Al", 0.9248, 0.029, 0.0604], ["O", 0.7447, 0.2253, 0.203], ["Al", 0.0921, 0.7248, 0.7766], ["O", 0.5152, 0.0818, 0.5841], ["O", 0.6047, 0.7056, 0.7885], ["O", 0.4768, 0.8818, 0.7171], ["O", 0.9489, 0.1549, 0.1432], ["O", 0.8653, 0.8991, 0.144], ["O", 0.8773, 0.032, 0.3326], ["O", 0.1362, 0.6603, 0.292], ["O", 0.443, 0.8502, 0.1438], ["O", 0.5054, 0.3498, 0.868], ["Al", 0.7477, 0.925, 0.5921], ["O", 0.0981, 0.9061, 0.1368], ["Al", 0.8562, 0.7772, 0.7615], ["Al", 0.0028, 0.9954, 0.7926], ["Al", 0.2614, 0.5976, 0.2212], ["O", 0.7369, 0.0692, 0.537], ["O", 0.2743, 0.906, 0.9511], ["O", 0.9605, 0.4866, 0.9505], ["O", 0.0025, 0.339, 0.7525], ["Al", 0.0134, 0.8322, 0.5291], ["O", 0.5296, 0.874, 0.3632], ["O", 0.9844, 0.6696, 0.5136], ["O", 0.6524, 0.7986, 0.0765], ["O", 0.0676, 0.3129, 0.9625], ["O", 0.5854, 0.6536, 0.3831], ["O", 0.6322, 0.239, 0.9826], ["Al", 0.9218, 0.5822, 0.6216], ["O", 0.8008, 0.6686, 0.6595], ["N", 0.6533, 0.5148, 0.0085], ["O", 0.255, 0.4295, 0.2705], ["Al", 0.817, 0.525, 0.1939], ["Al", 0.6027, 0.8825, 0.8063], ["O", 0.8629, 0.3035, 0.3482], ["O", 0.2941, 0.2981, 0.794], ["Al", 0.3527, 0.3908, 0.1555], ["O", 0.7077, 0.2549, 0.6948], ["O", 0.6247, 0.5136, 0.5953], ["N", 0.9935, 0.8231, 0.3448], ["O", 0.3494, 0.6748, 0.9316], ["Si", 0.8973, 0.2668, 0.2104], ["Al", 0.3016, 0.7609, 0.5955], ["Al", 0.7985, 0.7741, 0.0627], ["O", 0.8861, 0.0954, 0.7646], ["Al", 0.3594, 0.7978, 0.0227], ["Al", 0.8823, 0.0726, 0.4751], ["Al", 0.726, 0.4092, 0.6586], ["Al", 0.3906, 0.0032, 0.8958], ["O", 0.415, 0.6829, 0.5397], ["O", 0.0511, 0.3345, 0.2161], ["N", 0.8195, 0.724, 0.9078], ["Si", 0.5631, 0.9028, 0.078], ["Al", 0.2161, 0.3601, 0.9167], ["O", 0.8247, 0.2976, 0.8952], ["O", 0.6278, 0.04, 0.8246], ["Al", 0.0359, 0.4169, 0.0865], ["O", 0.406, 0.1222, 0.9797], ["N", 0.9785, 0.1978, 0.5324], ["O", 0.3687, 0.6752, 0.3221], ["O", 0.8885, 0.5554, 0.3185], ["O", 0.1036, 0.1145, 0.7476], ["Al", 0.6944, 0.145, 0.0813], ["Si", 0.2292, 0.9206, 0.4592], ["O", 0.2553, 0.7224, 0.1177], ["O", 0.4158, 0.5369, 0.1526], ["O", 0.2098, 0.5097, 0.878], ["Al", 0.6859, 0.6127, 0.8852], ["O", 0.7984, 0.0764, 0.9875], ["O", 0.2479, 0.199, 0.5751], ["Al", 0.123, 0.8779, 0.9963], ["Si", 0.4304, 0.9934, 0.6492], ["Si", 0.4265, 0.3699, 0.7569], ["O", 0.9963, 0.6044, 0.7473], ["N", 0.0065, 0.8481, 0.719], ["O", 0.7214, 0.4794, 0.7971], ["O", 0.1555, 0.5185, 0.0987], ["O", 0.0166, 0.9779, 0.9427], ["O", 0.7544, 0.8212, 0.3288]]}, "run_times": ["r²SCAN and HSE06 on the channel's crystal in our DFT code (4 atoms): 11 s on 16 vCPUs (Intel Xeon).", "melt and quench of the insulator on the channel with PET-MAD, 10 runs (303 atoms): 729 to 2,901 s each on 16 vCPUs (AMD EPYC, Intel Xeon).", "r²SCAN relaxation of the stack in our DFT code, 10 runs (393 atoms): 311 to 972 s each on 16 vCPUs (AMD EPYC, Intel Xeon).", "melt, quench and vibrations of the glass with PET-MAD, on its energy's gradient, 6 runs (126 atoms): 3,563 to 4,155 s each on 4 vCPUs (AMD EPYC).", "r²SCAN relaxation of the glass in our DFT code, 6 runs (126 atoms): 113 to 587 s each on 16 vCPUs (AMD EPYC, Intel Xeon).", "levels of the glass in our DFT code, once with HSE06 and twice with dielectric-dependent PBE0, 6 runs (126 atoms): 143 to 424 s each on 16 vCPUs (AMD EPYC, Intel Xeon)."]}